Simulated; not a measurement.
{"material": "amorphous SiO₂/largely crystalline HfO₂ with an oxide layer of 50% Nb and 50% Ti", "family": "dipole layers between amorphous silica and largely crystalline hafnia", "design": {"dopant": "Nb", "codopant": "Ti", "share": 50}, "added_cations_1e14_per_cm2": {"Nb": 3.63, "Ti": 3.63}, "method": "Learned potentials made this structure. NEP89 quenched the two films, and PET-MAD relaxed them, and then, with every mass set to 25 u, melted the middle of the stack at 5000 K, held it at 3200 K for 4.5 ps, cooled it to 1400 K in 9 ps and then to 100 K, and relaxed it. r²SCAN at 500 eV (PAW, Γ point, dipole correction) then relaxed it for up to 12 steps, towards 0.12 eV/Å. Atoms tagged 0 stayed where the potentials put them, and those tagged 2 moved as one body. The undoped stacks' and crystalline oxides' values were calculated beforehand in the DFT code, with the same PAW files. A threshold shift is the vacuum step of a blank, which is the same stack with a layer of HfO₂, less this stack's.", "check_against_measurements": "This method missed its check: for six elements, differences between mean shifts were 0.32 V off, where 0.25 was allowed and predicting no change gives 0.44. That supports a large change's direction, and not its size. The other quantities are unchecked. No measured shift was compared for Nb. Measured with Ti alone, in other stacks: about +0.25 V for 1 nm of its oxide (Maeng et al., Applied Physics Letters 96, 082905, 2010).", "limits": "There is no silicon channel, gate metal or fixed charge, and the layer was put at the interface by hand. The potentials have no explicit long-range electrostatics. PET-MAD's energies favour large dipoles more than r²SCAN's do, so it probably exaggerates differences between layers. The slab's free faces can set its gap. The melt's height is fixed by an assumed volume for each oxide, which the added thickness mostly repeats.", "note": "This is one small glass. Its step scatters from glass to glass by 0.6 to 1.2 V, depending on the layer, so only the mean of many is a prediction. A state's shares are as the DFT code divides it among the atoms, and another division would give other shares.", "zero_of_the_shifts": "The blank only adds HfO₂ to HfO₂, which should shift nothing, yet its vacuum step lies 0.26 ± 0.05 V from that of the stack with no layer, for an unknown cause. So the zero of these shifts is unsure by about that much, and those from the blank were mostly more negative than the measured ones. This layer's mean shift is negative from the blank and positive from the stack with no layer, so the calculation doesn't show which way it moves a threshold.", "threshold_shift_of_all_cells_V": {"mean": -0.101, "standard_error": 0.06, "cells": 127, "mean_from_the_stack_with_no_layer": 0.162}, "r2SCAN": {"vacuum_step_hafnia_less_silica_eV": -1.067, "slab_gap_eV": 2.836, "highest_filled_state_shares": {"O": 0.96, "Si": 0.0, "Hf": 0.04, "Nb": 0.0, "Ti": 0.0}, "lowest_empty_state_shares": {"O": 0.28, "Si": 0.0, "Hf": 0.03, "Nb": 0.27, "Ti": 0.42}, "threshold_shift_V": 0.333, "largest_force_left_eV_per_angstrom": 0.114, "dopants": {"Nb": {"effective_coordination_number": 4.73, "oxygen_bond_angstrom": 1.934, "share_of_its_oxygens_on_Si": 0.26, "share_of_its_oxygens_on_Hf": 0.53}, "Ti": {"effective_coordination_number": 5.12, "oxygen_bond_angstrom": 1.94, "share_of_its_oxygens_on_Si": 0.06, "share_of_its_oxygens_on_Hf": 0.78}}, "Si_O_Si_bridges": 45, "oxygens_on_one_Si": 6, "O_O_bonds": 0}, "structure_from_the_learned_potentials": {"cell_angstrom": [10.5, 10.5, 29.0], "elements": "O O Si O O O O O O O Si O O O Si Si O O Si Si O O Si Si O O Si O Si Si O Si Si Si Si Si O Si Si O Si O Si O O O O O Si O O O O O O Si O O O O O O O Si O O Si O O O O O O Hf Hf Hf O O O Hf O O O O O Hf O O O Hf Hf Hf O O O Hf O O O O O Hf O O O O O O O Hf O O O O Hf O Hf O O Hf Hf O O O Hf O O O O O Hf O Hf Hf Hf Hf O Hf O O O Hf O Hf O O O O O O O Nb Ti O Nb O O Ti O Nb Ti Nb O O O O Ti O O O", "tags": "10100010110100101111011010000011100011111111101011110000100000100001011122112221211122111112122221211212212122121111121221112222222111121112222111111111111111111111111111", "positions_angstrom": [[8.549, 8.832, 9.898], [10.096, 2.97, 5.967], [1.127, 9.875, 11.264], [10.276, 7.886, 8.09], [8.275, 9.634, 7.447], [0.673, 5.413, 7.209], [8.253, 4.897, 10.303], [6.567, 9.819, 5.302], [1.184, 6.165, 9.593], [0.879, 0.76, 12.132], [7.968, 6.648, 6.316], [5.88, 6.297, 12.647], [10.433, 0.871, 7.511], [6.603, 4.826, 8.308], [6.44, 7.537, 11.738], [10.237, 1.318, 5.957], [4.25, 4.231, 12.764], [2.472, 5.207, 14.397], [8.067, 1.657, 11.83], [1.414, 4.897, 10.572], [8.426, 7.992, 5.46], [3.891, 1.746, 11.119], [4.779, 5.417, 11.788], [3.906, 7.888, 7.866], [3.744, 6.574, 11.232], [9.047, 0.356, 5.332], [1.273, 0.52, 8.342], [5.052, 3.951, 6.486], [8.095, 9.594, 5.834], [8.754, 8.41, 8.399], [5.552, 4.612, 10.621], [3.816, 8.204, 10.949], [3.268, 2.492, 9.777], [2.573, 0.771, 5.803], [4.541, 2.48, 6.937], [5.128, 10.182, 5.967], [2.56, 9.098, 11.518], [0.27, 1.927, 13.14], [8.83, 9.099, 11.457], [6.46, 8.14, 15.241], [6.778, 5.331, 9.825], [5.241, 8.644, 11.629], [1.182, 4.86, 13.44], [2.735, 4.003, 10.187], [1.451, 5.589, 12.038], [2.347, 10.496, 7.238], [5.84, 9.389, 17.535], [4.578, 6.407, 7.717], [9.23, 3.66, 9.928], [0.146, 3.884, 10.648], [6.608, 6.9, 10.234], [8.469, 2.306, 10.379], [7.896, 7.128, 7.885], [5.435, 1.147, 6.649], [3.135, 2.264, 6.141], [9.962, 4.317, 6.929], [0.321, 1.603, 14.756], [4.354, 2.448, 8.544], [2.32, 7.533, 7.627], [6.473, 6.124, 5.959], [8.878, 5.3, 6.206], [1.109, 0.936, 5.122], [3.975, 8.476, 9.366], [0.96, 6.769, 8.102], [9.624, 3.639, 8.376], [4.681, 8.892, 6.852], [5.628, 5.337, 7.109], [1.942, 1.794, 9.121], [3.78, 10.468, 5.043], [10.408, 8.896, 11.749], [1.144, 3.286, 13.072], [0.964, 10.061, 9.638], [5.768, 5.698, 21.946], [7.023, 2.196, 23.528], [8.444, 3.944, 18.612], [5.478, 2.403, 19.733], [8.492, 5.7, 22.133], [5.769, 2.196, 21.946], [5.731, 0.447, 23.902], [3.191, 7.347, 17.71], [5.73, 7.452, 23.902], [1.547, 3.81, 19.456], [5.274, 2.617, 14.579], [7.118, 5.487, 18.158], [0.476, 3.948, 23.894], [9.608, 7.448, 22.421], [1.835, 7.102, 19.327], [9.845, 5.444, 18.195], [9.799, 7.357, 20.344], [2.117, 0.946, 15.606], [1.736, 9.261, 19.986], [7.025, 9.194, 23.528], [6.549, 1.917, 17.9], [3.244, 2.199, 22.142], [5.772, 9.193, 21.944], [9.606, 3.948, 22.42], [0.477, 0.447, 23.895], [7.24, 10.37, 19.361], [8.493, 9.197, 22.134], [4.549, 4.147, 20.277], [8.352, 0.075, 11.788], [4.356, 7.451, 22.432], [3.986, 0.514, 16.345], [8.173, 7.446, 23.951], [2.918, 3.948, 23.954], [4.58, 7.383, 20.412], [5.73, 3.95, 23.903], [9.699, 3.966, 20.324], [8.171, 3.948, 23.946], [1.768, 9.197, 23.528], [9.712, 0.328, 20.366], [0.476, 7.448, 23.895], [3.395, 9.093, 18.878], [3.006, 1.387, 13.777], [5.894, 5.848, 19.834], [4.221, 2.675, 18.075], [0.449, 1.972, 19.866], [0.519, 5.692, 21.938], [2.755, 5.487, 17.24], [1.77, 5.696, 23.526], [7.025, 5.698, 23.527], [0.167, 7.35, 16.432], [4.783, 0.509, 20.298], [1.345, 1.742, 17.316], [9.606, 0.449, 22.422], [3.241, 9.2, 22.142], [2.917, 0.448, 23.957], [3.242, 5.7, 22.14], [0.516, 2.196, 21.94], [8.172, 0.446, 23.949], [4.357, 0.449, 22.433], [1.918, 0.681, 19.998], [8.732, 8.97, 19.637], [6.508, 6.577, 16.554], [5.436, 9.162, 19.627], [4.358, 3.95, 22.431], [6.439, 0.579, 15.858], [2.374, 3.619, 17.646], [1.168, 9.76, 15.893], [0.518, 9.193, 21.94], [8.489, 2.197, 22.134], [1.77, 2.197, 23.526], [2.916, 7.448, 23.955], [0.504, 5.684, 19.825], [6.987, 3.771, 19.953], [10.402, 5.391, 14.248], [7.85, 8.095, 12.276], [9.204, 2.24, 12.85], [5.044, 10.318, 13.728], [7.05, 7.75, 19.869], [8.696, 3.558, 16.496], [4.678, 1.486, 12.931], [7.39, 0.108, 17.461], [5.045, 6.776, 18.057], [10.015, 5.613, 16.128], [5.308, 5.318, 15.571], [0.645, 3.945, 16.442], [5.133, 1.932, 16.491], [8.438, 8.806, 17.627], [4.082, 4.286, 14.693], [9.96, 2.281, 16.537], [5.218, 9.46, 15.525], [3.783, 8.312, 15.996], [6.529, 1.862, 12.254], [8.277, 6.101, 15.813], [0.284, 9.265, 18.584], [10.234, 9.188, 16.854], [9.56, 2.225, 18.403], [9.158, 0.421, 16.598], [3.272, 2.986, 15.841]]}, "structure_after_r2SCAN": {"cell_angstrom": [10.5, 10.5, 29.0], "elements": "O O Si O O O O O O O Si O O O Si Si O O Si Si O O Si Si O O Si O Si Si O Si Si Si Si Si O Si Si O Si O Si O O O O O Si O O O O O O Si O O O O O O O Si O O Si O O O O O O Hf Hf Hf O O O Hf O O O O O Hf O O O Hf Hf Hf O O O Hf O O O O O Hf O O O O O O O Hf O O O O Hf O Hf O O Hf Hf O O O Hf O O O O O Hf O Hf Hf Hf Hf O Hf O O O Hf O Hf O O O O O O O Nb Ti O Nb O O Ti O Nb Ti Nb O O O O Ti O O O", "tags": "10100010110100101111011010000011100011111111101011110000100000100001011122112221211122111112122221211212212122121111121221112222222111121112222111111111111111111111111111", "positions_angstrom": [[8.553, 8.858, 9.891], [10.096, 2.97, 5.967], [1.16, 9.847, 11.253], [10.276, 7.886, 8.09], [8.275, 9.634, 7.447], [0.673, 5.413, 7.209], [8.274, 4.88, 10.301], [6.567, 9.819, 5.302], [1.18, 6.181, 9.594], [0.956, 0.742, 12.117], [7.968, 6.648, 6.316], [5.927, 6.25, 12.637], [10.433, 0.871, 7.511], [6.603, 4.826, 8.308], [6.473, 7.502, 11.742], [10.237, 1.318, 5.957], [4.357, 4.17, 12.783], [2.598, 5.209, 14.352], [8.125, 1.654, 11.833], [1.433, 4.909, 10.558], [8.426, 7.992, 5.46], [3.9, 1.799, 11.087], [4.822, 5.372, 11.789], [3.906, 7.888, 7.866], [3.785, 6.53, 11.236], [9.047, 0.356, 5.332], [1.273, 0.52, 8.342], [5.052, 3.951, 6.486], [8.095, 9.594, 5.834], [8.754, 8.41, 8.399], [5.584, 4.575, 10.612], [3.845, 8.16, 10.955], [3.255, 2.513, 9.749], [2.573, 0.771, 5.803], [4.541, 2.48, 6.937], [5.128, 10.182, 5.967], [2.578, 9.047, 11.51], [0.349, 1.917, 13.111], [8.842, 9.096, 11.452], [6.461, 8.14, 14.927], [6.8, 5.313, 9.825], [5.266, 8.598, 11.639], [1.295, 4.852, 13.428], [2.75, 4.029, 10.144], [1.512, 5.588, 12.02], [2.347, 10.496, 7.238], [6.0, 9.051, 17.303], [4.578, 6.407, 7.717], [9.258, 3.65, 9.931], [0.173, 3.89, 10.645], [6.633, 6.879, 10.231], [8.533, 2.279, 10.379], [7.896, 7.128, 7.885], [5.435, 1.147, 6.649], [3.135, 2.264, 6.141], [9.962, 4.317, 6.929], [0.399, 1.558, 14.718], [4.354, 2.448, 8.544], [2.32, 7.533, 7.627], [6.473, 6.124, 5.959], [8.878, 5.3, 6.206], [1.109, 0.936, 5.122], [3.999, 8.453, 9.372], [0.96, 6.769, 8.102], [9.624, 3.639, 8.376], [4.681, 8.892, 6.852], [5.628, 5.337, 7.109], [1.929, 1.807, 9.11], [3.78, 10.468, 5.043], [10.422, 8.9, 11.74], [1.213, 3.28, 13.053], [0.994, 10.047, 9.629], [5.818, 5.674, 21.832], [7.072, 2.172, 23.414], [8.486, 3.996, 18.507], [5.537, 2.349, 19.622], [8.541, 5.676, 22.019], [5.818, 2.173, 21.832], [5.78, 0.424, 23.789], [3.195, 7.368, 17.522], [5.779, 7.429, 23.788], [1.582, 3.806, 19.382], [5.415, 2.707, 14.614], [7.184, 5.572, 18.106], [0.526, 3.925, 23.78], [9.657, 7.425, 22.307], [1.877, 7.107, 19.206], [9.921, 5.465, 18.084], [9.84, 7.335, 20.232], [2.211, 0.97, 15.595], [1.816, 9.216, 19.892], [7.074, 9.171, 23.414], [6.59, 1.822, 17.776], [3.293, 2.176, 22.028], [5.821, 9.17, 21.83], [9.655, 3.925, 22.306], [0.526, 0.424, 23.781], [7.272, 10.296, 19.152], [8.542, 9.174, 22.02], [4.584, 4.113, 20.162], [8.346, 0.063, 11.813], [4.405, 7.428, 22.318], [4.076, 0.471, 16.282], [8.222, 7.423, 23.837], [2.967, 3.925, 23.84], [4.618, 7.366, 20.314], [5.779, 3.927, 23.789], [9.715, 3.99, 20.209], [8.22, 3.925, 23.832], [1.817, 9.174, 23.414], [9.722, 0.335, 20.238], [0.525, 7.425, 23.781], [3.459, 9.068, 18.736], [3.102, 1.495, 13.774], [5.87, 5.788, 19.715], [4.288, 2.657, 18.013], [0.494, 1.938, 19.74], [0.568, 5.669, 21.824], [2.739, 5.492, 17.146], [1.819, 5.672, 23.412], [7.074, 5.675, 23.413], [0.304, 7.352, 16.349], [4.85, 0.46, 20.176], [1.422, 1.762, 17.284], [9.656, 0.426, 22.308], [3.29, 9.177, 22.028], [2.966, 0.425, 23.843], [3.291, 5.676, 22.026], [0.565, 2.173, 21.826], [8.222, 0.423, 23.835], [4.406, 0.426, 22.319], [1.952, 0.64, 19.904], [8.781, 8.941, 19.517], [6.624, 6.938, 16.659], [5.478, 9.104, 19.504], [4.407, 3.927, 22.317], [6.499, 0.48, 15.738], [2.445, 3.63, 17.59], [1.306, 9.764, 15.883], [0.567, 9.17, 21.826], [8.538, 2.174, 22.02], [1.819, 2.174, 23.412], [2.965, 7.425, 23.841], [0.566, 5.682, 19.722], [7.012, 3.734, 19.8], [10.493, 5.398, 14.199], [7.89, 8.06, 12.258], [9.279, 2.221, 12.84], [5.069, 10.418, 13.567], [7.09, 7.746, 19.741], [8.75, 3.63, 16.386], [4.72, 1.654, 12.87], [7.481, -0.005, 17.264], [4.995, 6.72, 17.981], [10.023, 5.665, 16.042], [5.41, 5.512, 15.601], [0.692, 3.922, 16.361], [5.201, 1.914, 16.427], [8.508, 8.674, 17.475], [4.259, 4.396, 14.753], [10.034, 2.365, 16.443], [5.245, 9.439, 15.26], [3.827, 8.301, 15.806], [6.598, 1.939, 12.247], [8.321, 6.236, 15.787], [0.328, 9.252, 18.507], [10.335, 9.176, 16.763], [9.608, 2.27, 18.278], [9.227, 0.359, 16.555], [3.388, 3.032, 15.819]]}, "run_times": ["melt and quench of 2 cells with the learned potential PET-MAD, 64 runs (170 atoms): 3,146 to 6,176 s each on 4 vCPUs (AMD EPYC, Intel Xeon).", "r²SCAN relaxation, 128 runs (170 atoms): 121 to 944 s each on 16 vCPUs (AMD EPYC, Intel Xeon).", "HSE06 single point, 4 runs (170 atoms): 525 to 1,645 s each on 16 vCPUs (AMD EPYC, Intel Xeon)."]}